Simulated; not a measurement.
{"formula": "AgMg2AlSe4", "space_group": "I-42m", "property": "point defect", "of": {"defect": "Ag on Mg's site"}, "method": {"name": "HSE06 supercell at one k-point, with the atoms held where r²SCAN+rVV10 left them after a search in PBEsol, and corrected for its size", "program": "VASP 6.6.1, with our DFT code for the band gap and the permittivities, and pydefect 0.10.1 for the correction", "known_error": "This sort of defect wasn't checked systematically, but donors' levels deeper than 0.1 eV were 0.3 eV from measured ones on average, and anion vacancies' 0.5 eV; it binds localised holes less deeply than our study in r²SCAN, by up to 2 eV in the widest gaps."}, "notes": ["Charges from +3 to −3 were calculated, in a supercell of 48 atoms whose images lie 11.0 Å apart. There, at one mean-value k-point, away from Γ, VASP relaxed 20 defect structures with PBEsol, and then, with r²SCAN+rVV10, the best at each charge that the defect held. A relaxation stops, often at its first step in the second functional, once it is predicted to gain under 4 meV more in the first or 8 meV in the second, and that gain is counted. One that runs out of steps may have up to 50 meV left. The size correction (after Kumagai and Oba) uses a static permittivity of 7.2 to 7.4 by axis.", "VASP then ran HSE06 on four of the defect's structures and on the perfect cell, with the atoms held. Those are the states that were stable in r²SCAN or might become so, with any other spin that lay lowest in PBEsol but that neither of the two could hold, and the hybrid hasn't tested any other charge. The valence-band top is the perfect cell's highest level, moved by r²SCAN's step from its k-point to the true top, and the gap of 2.9 eV is HSE06's by our DFT code.", "Where Ag has a partly filled d or f shell, its levels are less sure, since its structures and spins come from semilocal functionals, and a hybrid too can misplace such a shell.", "Each charge's spin was chosen at a k-point that splits degenerate levels, and in PBEsol unless another came close there, so a higher one may be the true one. Only the nearest neighbours are listed, so longer bonds may be left out.", "The remaining notes are on the crystal's structure and ground state.", "r²SCAN+rVV10 puts Cu's and Ag's filled d levels too high, so such a compound's gap is typically 0.6 to 1.1 eV too narrow, and can close."], "caution": "Some of these results are doubtful; see the notes after them.", "structure": {"cell": {"a": 5.972, "c": 11.287}, "sites": [["Ag", "2a", 0, 0, 0], ["Mg", "4d", 0, 0.5, 0.25], ["Al", "2b", 0, 0, 0.5], ["Se", "8i", 0.2305, 0.2305, 0.3775]], "relaxed_in": "r²SCAN+rVV10", "starting_structure": "a calculated one from the Alexandria database"}, "values": {"host_band_gap_eV": 2.91, "stable_charges": [1, 0, -1], "transition_levels": [{"charges": "+1/0", "above_valence_band_eV": 0.03, "below_conduction_band_eV": 2.88}, {"charges": "0/-1", "above_valence_band_eV": 0.71, "below_conduction_band_eV": 2.19}]}, "ground_state": {"method": "r²SCAN+rVV10", "program": "our DFT code", "energy_above_hull_meV_per_atom": 10, "magnetic_order": "none"}, "notes_on_the_results": {"notes": ["As the Fermi level rises through the gap, the defect's charge goes from +1 to 0, then −1. (+1/0) lies 0.03 eV above the valence-band top and 2.88 eV below the conduction-band bottom. (0/−1) lies 0.71 eV above the valence-band top and 2.19 eV below the conduction-band bottom.", "Counting from the valence-band top, the study from r²SCAN+rVV10's energies, in the same gap, has (+1/0) unsettled at 0.32 eV; (0/−1) at 1.00 eV. That study's energy at a charge of 0 isn't plain r²SCAN's, whose self-interaction tends to spread a carrier. The trapped hole's energy is taken from its orbital, as calculated in the same structure without that carrier.", "At a charge of −1, it has 4 Se at 2.64 Å, where Mg had 4 Se at 2.56 Å. At a charge of 0, with one unpaired electron and 62% of the atoms' spin on one Ag and four Se, it has 4 Se at 2.62 Å, where Mg had 4 Se at 2.56 Å. At a charge of +1, it has 4 Se at 2.61 Å, where Mg had 4 Se at 2.56 Å.", "With self-interaction taken out, the study in r²SCAN traps a hole 1.00 eV from the valence-band top, at a charge of 0. Methods can differ by half an eV or more on such a carrier, even on one structure.", "In r²SCAN another spin lay about as low at a charge of +1. The hybrid may not have been run with that spin, so such a charge may be more stable than it seems here.", "The level (+1/0) lies so near the valence-band top that the charge +1 may not be stable. HSE06 often makes so wide a gap too narrow, by a few tenths of an eV or, in the widest, by over 2 eV, so levels may lie further from one edge or both than is given, and one just inside the true gap may be missed."]}, "run_times": {"this_property": ["Our DFT code, r²SCAN single point, 2 runs (8 atoms): 6 s (75 k-points) and 15 s (200 k-points) on 4 vCPUs (Intel Xeon).", "Our DFT code, r²SCAN single point with band energies, 3 runs (8 atoms): from 6 s (75 k-points, bands at 10 k-points) to 13 s (75 k-points, bands at 50 k-points) on 4 vCPUs (Intel Xeon), summing to 28 s.", "Our DFT code, HSE06 single point with band energies (8 atoms, 75 k-points, bands at 1 k-point): 47 s on 16 vCPUs (AMD EPYC).", "Our DFT code, r²SCAN DFPT Γ-point phonons, permittivity and Born charges with their ground state (8 atoms, 75 k-points, further k-points of its own for the field's response): 67 s on 4 vCPUs (Intel Xeon 6975P-C).", "pydefect, finite-size charge corrections, 31 runs: 2 to 4 s each on 4 vCPUs, summing to 85 s.", "Its runs, timed or not, include those on the perfect crystal, and the semilocal search for the defect's structures."]}}